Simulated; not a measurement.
{"formula": "MnFe3Sb2(PO4)6", "space_group": "P1", "property": "electric field gradients and quadrupole couplings", "method": {"name": "r²SCAN+U (U = 1.7 eV on Mn and 2.5 eV on Fe)", "program": "dft", "known_error": "In our tests on 74 crystals, none a known magnet or with a U, 83 quadrupole couplings lay typically 10% from the measured ones, but small ones can be far off, and in four salts with nearly degenerate d orbitals Fe's Mössbauer splittings were mostly 1.6 to 3 times too large."}, "notes": ["The gradients are for atoms at rest. Vzz is the tensor's principal value of largest size. A coupling is the size of eQVzz/h, for the isotope's tabulated quadrupole moment Q (Stone, IAEA, INDC(NDS)-0833, 2021). A site's number counts its element's sites in the structure's order.", "Spin–orbit coupling is left out, which can move the gradients at and beside Sb. In our tests it moved some heavy elements' by next to nothing, and Bi's in Bi₂Se₃ by over half.", "The gradients are those of the magnetic state, whose order, uneven filling of the orbitals or slight distortion can give a site a gradient or an asymmetry that the structure's symmetry forbids. Where it makes a site's atoms differ, the largest is given. An NQR line leaves out the hyperfine field of that order, which would split it.", "The remaining notes are on the crystal's structure and ground state.", "In our tests on oxides, the gap in r²SCAN with a U missed measured ones by 0.5 eV on average, and was about as often too wide as too narrow.", "r²SCAN+U can choose the wrong magnetic order, or give one to a crystal that really has none.", "With a U, an order of the d orbitals can distort a crystal far more than it really does."], "caution": "Some of these results are doubtful; see the notes after them.", "structure": {"cell": {"a": 8.44, "b": 8.542, "c": 8.697, "alpha": 115.45, "beta": 90.6, "gamma": 119.53}, "sites": [["Mn", "1a", 0, 0, 0], ["Fe", "1a", 0.1501, 0.2968, 0.5564], ["Fe", "1a", 0.4786, 0.9349, 0.479], ["Fe", "1a", 0.6917, 0.3597, 0.0641], ["Sb", "1a", 0.2927, 0.5882, 0.9802], ["Sb", "1a", 0.8085, 0.6156, 0.4831], ["P", "1a", 0.0842, 0.4592, 0.2875], ["P", "1a", 0.3033, 0.1636, 0.8041], ["P", "1a", 0.3828, 0.1734, 0.3101], ["P", "1a", 0.5959, 0.8796, 0.8093], ["P", "1a", 0.7859, 0.8506, 0.2721], ["P", "1a", 0.8615, 0.4059, 0.7401], ["O", "1a", 0.0705, 0.3101, 0.1025], ["O", "1a", 0.0764, 0.4716, 0.759], ["O", "1a", 0.1112, 0.4058, 0.4263], ["O", "1a", 0.1311, 0.9944, 0.8208], ["O", "1a", 0.2133, 0.0606, 0.1525], ["O", "1a", 0.2288, 0.6815, 0.3379], ["O", "1a", 0.2415, 0.3055, 0.7831], ["O", "1a", 0.3588, 0.2949, 0.4878], ["O", "1a", 0.3608, 0.0681, 0.6457], ["O", "1a", 0.4313, 0.0254, 0.3113], ["O", "1a", 0.4562, 0.6964, 0.8416], ["O", "1a", 0.4616, 0.3233, 0.9779], ["O", "1a", 0.5123, 0.8153, 0.6214], ["O", "1a", 0.5616, 0.3522, 0.2956], ["O", "1a", 0.5906, 0.8083, 0.2885], ["O", "1a", 0.6155, 0.0776, 0.9509], ["O", "1a", 0.7354, 0.1777, 0.6114], ["O", "1a", 0.7867, 0.8971, 0.82], ["O", "1a", 0.7884, 0.6583, 0.2397], ["O", "1a", 0.8268, 0.8974, 0.1216], ["O", "1a", 0.8358, 0.5321, 0.671], ["O", "1a", 0.8459, 0.469, 0.9289], ["O", "1a", 0.8859, 0.4386, 0.2844], ["O", "1a", 0.9434, 0.0236, 0.4481]], "relaxed_in": "r²SCAN+U (U = 1.7 eV on Mn and 2.5 eV on Fe)", "starting_structure": "a calculated one from the Materials Project"}, "values": {"sites": {"Mn": {"Vzz_1e21_V_per_m2": 2.07, "asymmetry": 0.78, "isotope": "55Mn", "quadrupole_coupling_size_MHz": 16.5, "highest_NQR_line_MHz": 4.53}, "Fe1": {"Vzz_1e21_V_per_m2": 4.98, "asymmetry": 0.15}, "Fe2": {"Vzz_1e21_V_per_m2": -3.94, "asymmetry": 0.92}, "Fe3": {"Vzz_1e21_V_per_m2": 4.18, "asymmetry": 0.88}, "Sb1": {"Vzz_1e21_V_per_m2": -28.4, "asymmetry": 0.44, "Vzz_axis": "at 40° to its shortest bond (to O)", "isotope": "121Sb", "quadrupole_coupling_size_MHz": 372, "highest_NQR_line_MHz": 108}, "Sb2": {"Vzz_1e21_V_per_m2": -24.8, "asymmetry": 0.36, "Vzz_axis": "at 37° to its shortest bond (to O)", "isotope": "121Sb", "quadrupole_coupling_size_MHz": 326, "highest_NQR_line_MHz": 95.3}, "P1": {"Vzz_1e21_V_per_m2": 3.58, "asymmetry": 0.4}, "P2": {"Vzz_1e21_V_per_m2": 4.23, "asymmetry": 0.31}, "P3": {"Vzz_1e21_V_per_m2": 3.05, "asymmetry": 0.85}, "P4": {"Vzz_1e21_V_per_m2": 2.89, "asymmetry": 0.7}, "P5": {"Vzz_1e21_V_per_m2": -1.83, "asymmetry": 0.63}, "P6": {"Vzz_1e21_V_per_m2": 3.58, "asymmetry": 0.38}, "O1": {"Vzz_1e21_V_per_m2": 8.15, "asymmetry": 0.43, "isotope": "17O", "quadrupole_coupling_size_MHz": 5.05, "highest_NQR_line_MHz": 1.46}, "O2": {"Vzz_1e21_V_per_m2": 9.58, "asymmetry": 0.93, "isotope": "17O", "quadrupole_coupling_size_MHz": 5.93, "highest_NQR_line_MHz": 1.59}, "O3": {"Vzz_1e21_V_per_m2": 10.3, "asymmetry": 0.06, "isotope": "17O", "quadrupole_coupling_size_MHz": 6.35, "highest_NQR_line_MHz": 1.9}, "O4": {"Vzz_1e21_V_per_m2": 9.7, "asymmetry": 0.56, "isotope": "17O", "quadrupole_coupling_size_MHz": 6.01, "highest_NQR_line_MHz": 1.71}, "O5": {"Vzz_1e21_V_per_m2": 11.8, "asymmetry": 0.08, "isotope": "17O", "quadrupole_coupling_size_MHz": 7.3, "highest_NQR_line_MHz": 2.19}, "O6": {"Vzz_1e21_V_per_m2": 9.35, "asymmetry": 0.11, "isotope": "17O", "quadrupole_coupling_size_MHz": 5.79, "highest_NQR_line_MHz": 1.73}, "O7": {"Vzz_1e21_V_per_m2": -10.2, "asymmetry": 0.92, "isotope": "17O", "quadrupole_coupling_size_MHz": 6.34, "highest_NQR_line_MHz": 1.7}, "O8": {"Vzz_1e21_V_per_m2": 9.22, "asymmetry": 0.46, "isotope": "17O", "quadrupole_coupling_size_MHz": 5.71, "highest_NQR_line_MHz": 1.65}, "O9": {"Vzz_1e21_V_per_m2": 10.4, "asymmetry": 0.12, "isotope": "17O", "quadrupole_coupling_size_MHz": 6.42, "highest_NQR_line_MHz": 1.92}, "O10": {"Vzz_1e21_V_per_m2": 9.39, "asymmetry": 0.35, "isotope": "17O", "quadrupole_coupling_size_MHz": 5.81, "highest_NQR_line_MHz": 1.7}, "O11": {"Vzz_1e21_V_per_m2": 12.5, "asymmetry": 0.19, "isotope": "17O", "quadrupole_coupling_size_MHz": 7.75, "highest_NQR_line_MHz": 2.31}, "O12": {"Vzz_1e21_V_per_m2": 8.63, "asymmetry": 0.45, "isotope": "17O", "quadrupole_coupling_size_MHz": 5.34, "highest_NQR_line_MHz": 1.55}, "O13": {"Vzz_1e21_V_per_m2": 9.74, "asymmetry": 0.22, "isotope": "17O", "quadrupole_coupling_size_MHz": 6.03, "highest_NQR_line_MHz": 1.79}, "O14": {"Vzz_1e21_V_per_m2": 10.7, "asymmetry": 0.89, "isotope": "17O", "quadrupole_coupling_size_MHz": 6.62, "highest_NQR_line_MHz": 1.78}, "O15": {"Vzz_1e21_V_per_m2": 9.02, "asymmetry": 0.61, "isotope": "17O", "quadrupole_coupling_size_MHz": 5.58, "highest_NQR_line_MHz": 1.57}, "O16": {"Vzz_1e21_V_per_m2": 10.4, "asymmetry": 0.11, "isotope": "17O", "quadrupole_coupling_size_MHz": 6.43, "highest_NQR_line_MHz": 1.93}, "O17": {"Vzz_1e21_V_per_m2": 9.69, "asymmetry": 0.2, "isotope": "17O", "quadrupole_coupling_size_MHz": 6.0, "highest_NQR_line_MHz": 1.79}, "O18": {"Vzz_1e21_V_per_m2": 10.5, "asymmetry": 0.44, "isotope": "17O", "quadrupole_coupling_size_MHz": 6.5, "highest_NQR_line_MHz": 1.88}, "O19": {"Vzz_1e21_V_per_m2": 9.46, "asymmetry": 0.64, "isotope": "17O", "quadrupole_coupling_size_MHz": 5.86, "highest_NQR_line_MHz": 1.64}, "O20": {"Vzz_1e21_V_per_m2": 11.1, "asymmetry": 0.05, "isotope": "17O", "quadrupole_coupling_size_MHz": 6.85, "highest_NQR_line_MHz": 2.05}, "O21": {"Vzz_1e21_V_per_m2": 11.4, "asymmetry": 0.15, "isotope": "17O", "quadrupole_coupling_size_MHz": 7.06, "highest_NQR_line_MHz": 2.11}, "O22": {"Vzz_1e21_V_per_m2": 9.61, "asymmetry": 0.21, "isotope": "17O", "quadrupole_coupling_size_MHz": 5.95, "highest_NQR_line_MHz": 1.77}, "O23": {"Vzz_1e21_V_per_m2": -10.2, "asymmetry": 0.81, "isotope": "17O", "quadrupole_coupling_size_MHz": 6.33, "highest_NQR_line_MHz": 1.73}, "O24": {"Vzz_1e21_V_per_m2": 9.58, "asymmetry": 0.3, "isotope": "17O", "quadrupole_coupling_size_MHz": 5.93, "highest_NQR_line_MHz": 1.75}}}, "ground_state": {"method": "r²SCAN+U", "program": "dft", "energy_above_hull_meV_per_atom": 57, "magnetic_order": "ferrimagnetic", "kind_of_order_is_decided_in_this_method": false}, "notes_on_the_results": {"notes": ["By Löwdin's projections, Sb1's p orbital along the axis of Vzz holds 0.66 electrons, and the two across it 0.45 each on average; Sb2's p orbital along the axis of Vzz holds 0.65 electrons, and the two across it 0.46 each on average. These counts move charge from anions to cations, so they compare only between sites with like neighbours, and to about 0.03 electron. In our tests such counts followed large changes of a gradient, but not always those of about 10%.", "Where the asymmetry is near 1, Vzz's sign and axis say little.", "The remaining notes are on the crystal's structure and ground state.", "The crystal's relaxation began in space group R3 with 36 atoms in the primitive cell, and didn't keep that symmetry.", "The magnetic order is undecided, since the lowest states are too close to rank with confidence.", "The electrons with a U may settle in several states, and this is the lowest that a search found in this cell."]}, "run_times": {"this_property": ["r²SCAN+U single point with electric field gradients (36 atoms, 90 k-points, spin-polarised): 3.0 min on 16 vCPUs (AMD EPYC).", "r²SCAN+U single point (36 atoms, 90 k-points, spin-polarised): 3.9 min on 16 vCPUs (AMD EPYC).", "Together these used 1.9 vCPU-hours."]}}